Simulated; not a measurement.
{"formula": "Ca3MgSn2", "space_group": "Ibam", "property": "orbital make-up of the electronic states", "method": {"name": "r²SCAN, with Löwdin's projections of the states", "program": "our DFT code", "known_error": "In our tests on 61 crystals, our DFT code and VASP agreed within 0.05 eV on a centre and 1 point on a share nine times in ten, but another choice of orbitals often changes a share by 10 to 60% of itself, and typically moves a centre by 0.1 eV, or by 0.3 for an early metal's d and 0.7 for a metal's p."}, "notes": ["Our DFT code projects the states on free atoms' orbitals, made orthogonal by Löwdin's method, and our own script averages over energy, so counts and shares are approximate.", "A shell's centre is the mean energy of the middle 80% of its filled states, over all its element's atoms, and its marks are the means around their 10% and 90% points. Its count includes its share of the bonds, so a formally empty shell has one too.", "Energies are from the valence-band top, and states are counted down to −17 eV. A shell may have gaps between its marks, so its centre is a mean and needn't be a level. Weight in a distant band can pull a mark far out, and the centre too.", "The shares of the highest filled and the lowest empty state are means over any states that are degenerate with them. Those within 0.3 eV can differ, since a flatter band nearby can outweigh that state.", "The empty d shell of Ca is projected on for the shares, and not for the counts.", "The d shell of Ca is wide enough to take in part of the neighbours' states, so its weight in the filled states can be too high.", "These states are calculated without spin–orbit coupling, which would split Sn 5p."], "caution": "Some of these results are doubtful; see the notes after them.", "structure": {"cell": {"a": 6.885, "b": 15.825, "c": 6.721}, "sites": [["Ca", "4a", 0, 0, 0.25], ["Ca", "8j", 0.2206, 0.3229, 0], ["Mg", "4b", 0.5, 0, 0.25], ["Sn", "8j", 0.24, 0.6217, 0]], "relaxed_in": "r²SCAN", "starting_structure": "a calculated one from the Alexandria database"}, "values": {"filled_shells": {"Sn 5s": {"electrons_per_atom": 1.7, "centre_eV": -6.79, "lower_mark_eV": -7.4, "upper_mark_eV": -4.6}, "Sn 5p": {"electrons_per_atom": 4.5, "centre_eV": -1.25, "lower_mark_eV": -2.8, "upper_mark_eV": -0.3}}, "shares_within_0.3_eV_of_the_valence_band_top_percent": {"Sn 5p": 66, "Ca 3d": 30, "the rest": 4}, "shares_within_0.3_eV_of_the_conduction_band_bottom_percent": {"Ca 3d": 47, "Sn 5p": 9, "Sn 5s": 1, "the rest": 44}, "shares_of_the_highest_filled_state_percent": {"Sn 5p": 62, "Ca 3d": 37, "the rest": 1}, "shares_of_the_lowest_empty_state_percent": {"Ca 3d": 44, "Sn 5p": 6, "the rest": 49}}, "ground_state": {"method": "r²SCAN", "program": "our DFT code", "energy_above_hull_meV_per_atom": 74, "magnetic_order": "none"}, "notes_on_the_results": {"notes": ["The rest of the states lies in shells that aren't named, such as most elements' outer s, or in no orbital, as between the atoms. At the conduction-band bottom it is so large that the named shells are a poor description. Most metals' empty p shells aren't projected on, so their neighbours' counts and shares take in part of that weight.", "The remaining notes are on the crystal's structure and ground state.", "In r²SCAN, a gap as narrow as this crystal's is often half the real one, or less."]}, "run_times": {"this_property": ["Our DFT code, r²SCAN single point with density of states, 2 runs (12 atoms, 5×5×5 k-mesh, 9×9×9 k-mesh for the density of states): 29 to 34 s each on 16 vCPUs (AMD EPYC).", "Of these, the runs added for the analysis of the shells (methods run: r²SCAN) used 7.7 vCPU-minutes.", "Of these, the runs added for the analysis of the band edges (methods run: r²SCAN) used 9.1 vCPU-minutes.", "A calculation may also rest on runs that weren't added for it."]}}